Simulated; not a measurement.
{"formula": "TiS", "space_group": "P-6m2", "property": "surface energy and work function", "of": {"face": "(1 0 -1 0)", "terminations": ["Ti, with S at 0.94 Å beneath it as cut", "S, with Ti at 0.94 Å beneath it as cut"]}, "method": {"name": "r²SCAN on a slab", "program": "dft", "known_error": "In our r²SCAN tests, work functions were 0.2 eV too low on average and up to 0.7 (37 faces of 16 crystals), and five elements' mean surface energies within 21% of measurement; compounds' are untested."}, "notes": ["The surface stress is rough: in our test on one face of a metal, it went from 0.8 to 1.9 N/m with the mesh and the thickness.", "The cut breaks 19.1 Ti–S (2.48 Å) and 19.1 Ti–Ti (3.27 Å) bonds per nm², for the two new faces together.", "The slab's two sides differ, so its energy and stress are their means, and any pair of numbers is in the order of the terminations.", "The slab is bare and stoichiometric. A learned potential (PET-OMat) chose its cut and starting positions, from which r²SCAN relaxed it, with its middle held. A reconstruction may have been missed, and no other thickness was tried."], "values": {"mean_surface_energy_J_per_m2": 1.78, "work_function_eV": [4.25, 5.03], "mean_tensile_surface_stress_averaged_over_directions_N_per_m": 1.3, "outer_atoms_move_out_from_slab_middle_A": [{"Ti": -0.11}, {"S": 0.01}]}, "structure": {"cell": {"a": 3.266, "c": 3.212}, "sites": [["Ti", "1a", 0, 0, 0], ["S", "1d", "1/3", "2/3", 0.5]], "relaxed_in": "r²SCAN", "starting_structure": "a calculated one from the Materials Project", "slab": {"atoms": 10, "thickness_A": 14.1, "surface_cell": {"a": 3.21, "b": 3.27, "gamma": 90.0}}}, "ground_state": {"method": "r²SCAN", "program": "dft", "energy_above_hull_meV_per_atom": 0, "magnetic_order": "none"}, "run_times": {"this_property": ["The learned potential PET-OMat, screening and relaxations of candidate slabs, 3 runs (at most 112 atoms): from 18 s (1 face) to 68 s (12 faces) on 16 vCPUs, summing to 1.8 min.", "r²SCAN relaxation in a fixed cell, 3 runs (cell with vacuum): from 45 s (10 atoms, 144 k-points, 5 steps) to 99 s (20 atoms, 84 k-points, 4 steps) on 16 vCPUs (AMD EPYC), summing to 4.0 min.", "r²SCAN single point, 2 runs (cell with vacuum): 27 s (14 atoms, 289 k-points) and 35 s (20 atoms, 170 k-points) on 16 vCPUs (AMD EPYC).", "r²SCAN single point, 4 runs: from 13 s (2 atoms, 6,647 k-points) to 69 s (10 atoms, 289 k-points, cell with vacuum) on 4 vCPUs, summing to 2.5 min.", "Together these used 2.0 vCPU-hours.", "These runs were for 3 cuts of its faces together."]}}